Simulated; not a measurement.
{"property": "migration barrier of a dopant or an impurity", "host": "BN", "host_structure": "hexagonal", "guest": "Si", "defect": "interstitial Si", "charge": 2, "unpaired_electrons": 0, "choice_of_charge": "A rough first look in r²SCAN tried the charges +4, +2 and 0. This one was taken as the lowest of those over part of the gap. It needn't be the stable one at a given Fermi level.", "definition": "The highest point of the lowest path that was found on which the guest can travel without end in at least one direction, counted from the defect's lowest form (a form is a relaxed local minimum), at a fixed charge and spin. As for diffusion in equilibrium, the path needn't pass through that form, though a guest that starts there has to get out of it first. The guest may take a host atom's site while that atom stays beside it (within 3.3 Å for the lowest form, unless the path has a lower one, and about 4.7 Å on the way, or 0.3 Å more in the larger cell). It leaves out the energy to form the defect, and any trapping at others.", "method": "Plane-wave PAW DFT in our DFT code, on the host's measured lattice (Wyckoff, Crystal Structures, volume 1, 1963), with the supercell fixed and all atoms free, but for one far atom in each layer, whose two coordinates along the layer were fixed to keep the layers in register. Forms were relaxed from many starts and joined by climbing-image elastic bands, in r²SCAN at 420 eV, in 128 sites with one mean-value k-point. The search then went on from its low forms and hops in 432 sites with the Γ point. In all it took 105 relaxations and 75 bands in r²SCAN. r²SCAN's barrier is from single points on the deciding structures, at 520 eV with one mean-value k-point. HSE06's adds to each of those the change from r²SCAN to HSE06 in the 128-site cell, where both relaxed the forms and the bands. HSE06 had no search of its own. The barrier has no spin polarisation. Single points at 420 eV, with the searches' k-points, then tested the lowest form and the highest saddle against r²SCAN's triplet and, if that lay under 2.5 eV above, against a start with opposite spins. Warnings about magnetism can come from those. A charged cell has a uniform background, and no correction, which would nearly cancel in a barrier. There is no zero-point, thermal, spin–orbit or added dispersion term.", "known_errors": "Against measured barriers of interstitials, r²SCAN missed 13 in covalent semiconductors, mostly silicon, by 0.11 eV on average (at worst 0.75 too low); 5 of H, Li and He in TiO₂, SnO₂ and In₂O₃ by 0.42 eV on average (at worst 1.15 too low); and 10 loosely measured ones, most in nitrides, by 0.43 eV on average (at worst 1.15 too low). HSE06 did about as well. None was of a halogen or in HfO₂, ZrO₂ or Al₂O₃, and a measured barrier can include trapping or be along a harder direction. The search can miss a lower form or path. A second one, with other random starts and twice the effort, moved 3 of 97 barriers by over 0.1 eV. VASP, on the same structures, came within 0.02 eV of 18 r²SCAN barriers of closed-shell defects in hosts with a gap, on average, and 0.11 at worst.", "migration_barrier_eV": {"r2SCAN": 0.51, "HSE06": 0.54}, "r2SCAN_barrier_is_for_travel": "within the (0 0 1) plane", "directions": {"about": "These are r²SCAN's as relaxed, and those by extent count from form A. Directions and planes are in the conventional cell, and stand for their equivalents, which together may span more dimensions than one path does. All but the lowest had a lighter search, and so are upper bounds.", "r2SCAN_barriers_by_extent_of_travel_eV": {"within the (0 0 1) plane": 0.51}}, "path": {"about": "Structures and energies here are r²SCAN's as relaxed, before the final single points, and energies count from form A. A letter stands for all of a form's copies by symmetry, and a hop may be taken either way. Up to five of the lowest forms are listed, with those on the path. Other atoms than those named may lie well off their sites.", "forms": {"A": {"r2SCAN_energy_eV": 0.0, "is": "Si 1.0 Å from a site of B, with a displaced B atom 2.1 Å from it. Nearest to the guest are 3 N at 1.99 Å and 1 B at 2.13 Å."}, "B": {"r2SCAN_energy_eV": 0.12, "is": "Si between the sites. Nearest to the guest are 6 N at 2.42 to 2.45 Å and at least 6 B at 2.51 to 2.54 Å."}, "C": {"r2SCAN_energy_eV": 1.58, "is": "Si on a site of B, with a displaced B atom 2.0 Å from it. Nearest to the guest are 3 N at 1.65 Å and 1 B at 1.99 Å."}, "D": {"r2SCAN_energy_eV": 2.12, "is": "Si 0.6 Å from a site of B, with a displaced B atom 1.9 Å from it. Nearest to the guest are 3 N at 1.65 to 1.77 Å and 1 B at 1.89 Å."}, "E": {"r2SCAN_energy_eV": 2.22, "is": "Si between the sites, with a displaced B atom 3.0 Å from it. Nearest to the guest are 3 N at 1.67 Å and 1 N at 1.95 Å."}}, "hops": [{"hop": 1, "between": ["A", "B"], "largest_moves": "Si by 1.6 Å", "r2SCAN_energies_along_it_eV": [0.0, 0.15, 0.51, 0.25, 0.12], "is_the_highest": true}], "a_sequence_of_hops_that_repeats": [1, 1], "at_the_highest_saddle": "Nearest to the guest are 2 N at 2.04 Å and 1 B at 2.18 Å."}, "r2SCAN_as_relaxed_by_sites_in_the_supercell_eV": {"128": 0.49, "432": 0.51, "128, for the larger cell's form and saddle": 0.49}, "structures": {"about": "The cells are the host's measured ones. The atoms are those within 4.5 Å of the guest, in Å from it, as r²SCAN relaxed them. The saddle needn't lie beside the lowest form.", "space_group": "P6_3/mmc (194)", "conventional_cell_ang": [[2.504, 0.0, 0.0], [-1.252, 2.169, 0.0], [0.0, 0.0, 6.661]], "supercell_ang": [[15.024, 0.0, 0.0], [-7.512, 13.011, 0.0], [0.0, 0.0, 19.983]], "lowest_form": ["Si 0.00 0.00 0.00", "N 0.00 -1.41 1.41", "N 1.22 0.70 1.41", "N -1.22 0.70 1.41", "B 0.00 0.00 2.13", "B -1.26 2.20 1.27", "B 1.26 2.20 1.27", "B -2.53 -0.01 1.27", "B 2.53 -0.01 1.27", "B -1.28 -2.19 1.27", "B 1.28 -2.19 1.27", "N 0.00 0.00 -2.88", "B 1.25 0.72 -2.71", "B -1.25 0.72 -2.71", "B 0.00 -1.45 -2.71", "N 0.00 2.90 1.21", "N 2.51 -1.45 1.21", "N -2.51 -1.45 1.21", "N 1.25 2.16 -2.56", "N 2.50 0.00 -2.56", "N -1.25 2.16 -2.57", "N 1.25 -2.17 -2.56", "N -2.50 0.00 -2.57", "N -1.25 -2.17 -2.56", "N 0.00 0.00 3.78", "B 0.00 2.89 -2.54", "B 2.50 -1.45 -2.54", "B -2.51 -1.45 -2.54", "N -2.50 2.89 1.12", "N 2.50 2.89 1.12", "N -3.75 0.72 1.12", "N 3.75 0.72 1.12", "N 1.25 -3.61 1.12", "N -1.25 -3.61 1.12", "B -1.29 0.74 4.17", "B 1.29 0.74 4.17", "B 0.00 -1.49 4.17", "B -3.76 2.17 1.08", "B 3.76 2.17 1.09", "B 0.00 -4.34 1.09", "B 0.00 4.35 1.07", "B 3.77 -2.18 1.07", "B -3.77 -2.18 1.07"], "highest_saddle": ["Si 0.00 0.00 0.00", "N -0.66 -1.03 1.62", "N 0.56 1.09 1.62", "B 0.62 -0.36 2.06", "B -0.71 1.88 1.61", "B -1.99 -0.32 1.61", "N 1.82 -1.05 1.60", "N 0.60 -0.35 -2.57", "N -1.94 1.12 1.52", "B 0.60 1.11 -2.47", "B -0.66 -1.08 -2.47", "B 1.86 1.86 1.47", "B -0.68 -2.54 1.47", "N -0.65 1.82 -2.33", "N -1.90 -0.35 -2.33", "B -1.92 1.11 -2.32", "B 1.86 -1.07 -2.43", "B 3.10 -0.33 1.44", "B 1.83 -2.52 1.44", "N 1.85 1.82 -2.33", "N -0.66 -2.51 -2.33", "N 3.08 1.12 1.40", "N 0.57 -3.22 1.40", "N -0.68 3.29 1.43", "N -3.19 -1.05 1.43", "N 3.10 -0.34 -2.30", "N 1.85 -2.51 -2.30", "B -3.21 1.85 1.36", "N 1.82 3.27 1.36", "N -1.93 -3.22 1.36", "B 3.11 1.10 -2.29", "B 0.60 -3.24 -2.29", "B -0.66 3.28 -2.23", "B -3.17 -1.07 -2.23", "N -3.16 1.82 -2.20", "B 0.58 4.01 1.36", "B -3.19 -2.51 1.36", "N 0.59 -0.34 4.31", "B 1.85 3.27 -2.23", "B -1.91 -3.24 -2.23"]}, "warnings_in_any_run_including_those_set_aside": {"cutoff_below_recommended": "The cutoff of 420 eV is below the recommended 500 eV.", "neb_end_point": "The last end point is at least 0.059 eV higher than another geometry on the same side of the energy maximum, so the barrier from this end point is underestimated.", "lost_moment": "An atom or the cell lost its initial magnetic moment."}, "run_times": ["a first look at one charge, with several r²SCAN relaxations side by side, in our DFT code (129 atoms): 150 s on 16 vCPUs (AMD EPYC).", "a stretch of the search, which is many r²SCAN relaxations and elastic bands, in our DFT code, 3 runs (129 to 433 atoms): 2,764 to 6,438 s each on 16 vCPUs (AMD EPYC).", "r²SCAN single point, in our DFT code, 2 runs (129 atoms): 17 to 27 s each on 16 vCPUs (AMD EPYC).", "r²SCAN single point, at the higher cutoff and on the finer mesh, in our DFT code, 3 runs (433 atoms): 86 to 111 s each on 16 vCPUs (AMD EPYC).", "relaxations in r²SCAN and then in HSE06, in our DFT code, 2 runs (129 atoms): 69 to 75 s each on 16 vCPUs (AMD EPYC).", "elastic bands in r²SCAN and then in HSE06, with their ends' relaxations, in our DFT code (129 atoms): 250 s on 16 vCPUs (AMD EPYC).", "HSE06 single point, in our DFT code (129 atoms): 46 s on 16 vCPUs (AMD EPYC).", "r²SCAN single points that test a closed shell against spin-polarised states, in our DFT code (433 atoms): 462 s on 16 vCPUs (AMD EPYC).", "r²SCAN and HSE06 single points that test a closed shell against spin-polarised states, in our DFT code, 2 runs (129 atoms): 173 to 195 s each on 16 vCPUs (AMD EPYC)."]}